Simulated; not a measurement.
{"formula": "Sc2Se3", "space_group": "C2/m", "property": "Seebeck coefficient against doping and temperature", "of": {"carriers": "electrons"}, "method": {"name": "Boltzmann equation at a constant relaxation time, on r²SCAN's bands with spin–orbit coupling", "program": "The DFT code and BoltzTraP2 26.3.1", "known_error": "In our tests on 18 doped crystals with gaps under 1 eV in r²SCAN, it missed 76 measured coefficients by 24 μV/K in the median, and nine in ten by under 100."}, "notes": ["BoltzTraP2 interpolated the bands from 378 k-points that symmetry leaves distinct, and misses further points near the edges by about 1 meV.", "Each mass is that of one parabolic band with as many electrons and the same conductivity or Seebeck coefficient. Those are of the electrons alone, and count the undoped crystal's own among them.", "The values without an axis are for grains of all orientations side by side. In so low a symmetry the axes are the conductivity's principal ones, which are found anew at each doping and temperature.", "While one sign of carrier conducts, the coefficient depends on how the relaxation time changes with energy, and not on its length. The second set of values has scattering in proportion to the density of states, which in doped crystals missed measurements by more, nearly always falling short, and sometimes had the wrong sign.", "The highest power factor is sought among the dopings of 10¹⁷ to 10²¹ per cm³ that give the coefficient the carriers' own sign, and leave the Fermi level within 0.5 eV of the gap.", "Doping only moves the Fermi level in the static crystal's bands, which is crude at 10²¹ per cm³. Phonon drag and polarons are left out, and whether the crystal can be so doped or so heated isn't calculated."], "caution": "Some of these results are doubtful; see the notes after them.", "structure": {"cell": {"a": 6.67, "b": 11.542, "c": 6.666, "beta": 109.55}, "sites": [["Sc", "2a", 0, 0, 0], ["Sc", "2d", 0, 0.5, 0.5], ["Sc", "4g", 0, 0.3339, 0], ["Se", "4i", 0.2565, 0, 0.7514], ["Se", "8j", 0.2487, 0.3362, 0.7553]], "relaxed_in": "r²SCAN", "starting_structure": "a calculated one from the Alexandria database"}, "values": {"net_doping_per_cm3": [1e+18, 1e+19, 1e+20, 1e+21], "seebeck_coefficient_microvolt_per_K": {"300 K": [-508, -315, -144, -33], "600 K": [-608, -412, -222, -68], "900 K": [-364, -457, -269, -100]}, "seebeck_coefficient_with_scattering_by_density_of_states_microvolt_per_K": {"300 K": [-413, -226, -92, -15], "600 K": [-533, -340, -163, -34], "900 K": [-148, -388, -211, -55]}, "seebeck_coefficient_by_axis_microvolt_per_K": {"best conducting": {"300 K": [-498, -305, -140, -38], "600 K": [-606, -410, -222, -74], "900 K": [-402, -460, -272, -104]}, "second": {"300 K": [-496, -303, -136, -30], "600 K": [-596, -400, -211, -65], "900 K": [-345, -446, -259, -97]}, "third": {"300 K": [-551, -352, -160, -29], "600 K": [-626, -430, -234, -63], "900 K": [-335, -465, -276, -97]}}, "conductivity_over_relaxation_time_1e18_per_ohm_m_s": {"300 K": [0.061, 0.6, 5.8, 45], "600 K": [0.055, 0.55, 5.4, 43], "900 K": [0.087, 0.51, 4.9, 40]}, "conductivity_over_relaxation_time_by_axis_1e18_per_ohm_m_s": {"best conducting": {"300 K": [0.075, 0.74, 6.7, 54], "600 K": [0.065, 0.64, 6.2, 52], "900 K": [0.098, 0.59, 5.7, 49]}, "second": {"300 K": [0.069, 0.68, 6.1, 42], "600 K": [0.057, 0.57, 5.4, 39], "900 K": [0.085, 0.49, 4.7, 36]}, "third": {"300 K": [0.038, 0.4, 4.6, 40], "600 K": [0.044, 0.44, 4.5, 38], "900 K": [0.077, 0.43, 4.3, 36]}}, "undoped_seebeck_coefficient_microvolt_per_K": {"600 K": -51, "900 K": -48}, "undoped_seebeck_coefficient_with_scattering_by_density_of_states_microvolt_per_K": {"600 K": 247, "900 K": 168}, "undoped_seebeck_coefficient_by_axis_microvolt_per_K": {"best conducting": {"600 K": -125, "900 K": -99}, "second": {"600 K": -54, "900 K": -26}, "third": {"600 K": 41, "900 K": -11}}, "undoped_conductivity_over_relaxation_time_1e18_per_ohm_m_s": {"600 K": 0.0029, "900 K": 0.07}, "undoped_conductivity_over_relaxation_time_by_axis_1e18_per_ohm_m_s": {"best conducting": {"600 K": 0.0031, "900 K": 0.076}, "second": {"600 K": 0.0029, "900 K": 0.07}, "third": {"600 K": 0.0026, "900 K": 0.065}}, "undoped_carriers_of_each_sign_per_cm3": {"600 K": 2.6e+16, "900 K": 7.2e+17}, "fermi_level_above_the_conduction_band_bottom_eV": {"300 K": [-0.08, -0.01, 0.07, 0.27], "600 K": [-0.22, -0.1, 0.03, 0.26], "900 K": [-0.37, -0.22, -0.03, 0.25]}, "conductivity_mass_in_electron_masses": {"300 K": [0.47, 0.47, 0.49, 0.62], "600 K": [0.51, 0.51, 0.53, 0.66], "900 K": [0.56, 0.56, 0.58, 0.7]}, "seebeck_mass_in_electron_masses": {"300 K": [1.1, 1.1, 1.2, 1.1], "600 K": [1.2, 1.2, 1.2, 1.2], "900 K": [1.2, 1.2, 1.2, 1.2]}, "highest_power_factor_over_relaxation_time_1e10_W_per_m_K2_s": {"300 K": 12, "600 K": 30, "900 K": 47}, "doping_at_that_power_factor_per_cm3": {"300 K": 1e+20, "600 K": 3e+20, "900 K": 4e+20}, "seebeck_coefficient_at_that_power_factor_microvolt_per_K": {"300 K": -127, "600 K": -150, "900 K": -161}, "gap_of_these_bands_eV": 0.79}, "ground_state": {"method": "r²SCAN", "program": "dft", "energy_above_hull_meV_per_atom": 0, "magnetic_order": "none"}, "notes_on_the_results": {"notes": ["The undoped crystal's own electrons and holes change the coefficient by 10 μV/K or more up to 10¹⁸ per cm³ at 900 K, and the second set's often at heavier doping and lower temperature too. Those values hang on the gap, and on giving electrons and holes the same relaxation time. r²SCAN usually makes a gap too narrow. HSE06 gives these bands a gap of 1.24 eV.", "The bands have a gap of 0.79 eV, against a gap of 0.93 eV without spin–orbit coupling.", "Within 0.3 eV of their bottom, the conduction bands have minima at the zone-boundary point k = (0, 1, 0) (one valley) and at the zone-boundary point k = (0.5, 0.5, −0.5) (2 valleys, 0.03 eV higher). Here k is in the reciprocal axes of the conventional cell. Valleys with a barrier of under 15 meV between them count as one.", "The undoped values hang on the gap, and the coefficient above all on the assumption that electrons and holes have the same relaxation time. At 600 and 900 K the two sets disagree even in its sign, so the bands alone don't settle it. At 600 K they hold only for a perfect crystal, since a real one's defects can outnumber so few carriers. At 300 K the gap is too wide for the sums to give them.", "The remaining notes are on the crystal's structure and ground state.", "At its size, the gap in r²SCAN is typically 20 to 40% too narrow, by our tests, and can be under half the real one."]}, "run_times": {"this_property": ["r²SCAN+SOC single point with band energies, 3 runs (10 atoms, 84 k-points): from 25 s (bands at 55 k-points) to 44 s (bands at 167 k-points) on 16 vCPUs (AMD EPYC), summing to 1.8 min.", "BoltzTraP2, band interpolation and Boltzmann transport (10 atoms, 6 bands, 378 irreducible k-points): 6 s on 4 vCPUs (AMD EPYC).", "BoltzTraP2, band interpolation and search for valleys (10 atoms, 6 bands, 378 irreducible k-points): 4 s on 4 vCPUs (AMD EPYC).", "Together these used 29 vCPU-minutes."]}}